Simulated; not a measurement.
{"formula": "LaMg3", "space_group": "Fm-3m", "property": "vacancy", "of": {"defect": "Mg vacancy", "site": ["Mg", "8c", 0.25, 0.25, 0.25], "charge": 0}, "method": {"name": "r²SCAN supercell, relaxed in a fixed cell", "program": "dft", "known_error": "In 25 pure metals the vacancy's energy was 0.3 eV from the measured one on average and up to 1.1 eV off; no alloy or metallic compound was checked, and of magnetic compounds only two oxides, whose O vacancies were 0.3 and 0.9 eV too high."}, "notes": ["It is in a supercell of 48 atoms that repeats every 10.6 Å.", "Its cell was run without spin, so no moment was looked for.", "In the compound the chemical potential of Mg is at most its element's, and wherever it is lower, the vacancy costs less by as much.", "An element's sites are numbered in the order in which the structure lists them."], "caution": "The crystal's structure or ground state is in some doubt; see the notes after the results.", "values": {"formation_energy_with_its_atom_put_in_its_element_eV": 0.96, "the_same_with_no_atom_moved_eV": 1.12, "element_as": "hcp Mg (space group P6_3/mmc)", "change_of_net_moment_muB": null}, "structure": {"cell": {"a": 7.501}, "sites": [["La", "4a", 0, 0, 0], ["Mg", "4b", 0.5, 0.5, 0.5], ["Mg", "8c", 0.25, 0.25, 0.25]], "relaxed_in": "r²SCAN", "starting_structure": "a measured one from the Crystallography Open Database"}, "ground_state": {"method": "r²SCAN", "program": "dft", "energy_above_hull_meV_per_atom": 0, "magnetic_order": "none"}, "notes_on_the_results": {"notes": ["Of the sites that DFT relaxed, the cheapest is Mg2.", "Relaxing moves the nearest atoms: 4 La by 0.22 Å inwards on average; 10 Mg by 0.07 Å outwards on average.", "A learned potential (PET-OMat) gave DFT its first guesses, and found no other low minimum by pushing the atoms around this vacancy. Also relaxed: Mg1, 1.17 eV higher (its largest move is Mg's 0.09 Å). That comparison is only on the relaxation's coarser k-points.", "The remaining notes are on the crystal's structure and ground state.", "Learned potentials relaxed some other structures of this formula and put them higher, and DFT didn't calculate them, so one may still be lower."]}, "run_times": {"this_property": ["The learned potential PET-OMat, relaxations of a supercell with a vacancy (47 atoms, 2 defect positions): 24 s on 16 vCPUs (AMD EPYC).", "r²SCAN relaxation in a fixed cell, 3 runs (18 k-points): from 23 s (47 atoms, 3 steps) to 41 s (48 atoms, 4 steps) on 16 vCPUs (AMD EPYC), summing to 95 s.", "r²SCAN single point, 2 runs (4 atoms): 5 s (6×6×6 k-mesh) and 7 s (12×12×12 k-mesh) on 4 vCPUs (AMD EPYC).", "r²SCAN single point, 3 runs (47 atoms): from 14 s (18 k-points) to 59 s (144 k-points) on 16 vCPUs (AMD EPYC), summing to 90 s.", "Together these used 57 vCPU-minutes.", "Its runs, timed or not, include those on the perfect crystal, but not any shared ones behind its element's energy."]}}